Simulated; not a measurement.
{"material": "Zr₃Ir on AlAs(001)", "family": "metallic compounds on III–V and II–VI semiconductors", "design": {"semiconductor": "AlAs", "face": "(001)", "contact": "Zr3Ir"}, "name": "Zr₃Ir on AlAs(001)", "semiconductor": "AlAs", "semiconductor_face": "(001)", "contact": "Zr3Ir", "contact_structure": "relaxed from COD 2020030", "contact_space_group": "I-42m", "spin": "none, so any magnetic order is left out", "terminating_element": null, "segregated_element": null, "method": "Periodic cells of alternating semiconductor and contact, each with two interfaces and its own orientation of the contact, which takes the strain. The learned potential PET-MAD chose each cell's endings and arrangement. Our DFT code then relaxed all but the semiconductor's middle in r²SCAN (PAW, 480 eV). A barrier joins r²SCAN's Fermi level to the bulk's HSE06 band edges through the electrostatic potential in that middle, with spin–orbit coupling in the valence edge. It and the interface energy are means of the cell's two interfaces. The interface energy is against the bulk semiconductor and the strained contact, whose strain energy is the learned potential's, at the chemical potentials given, which are in the middle of any range that is left free, and against the pure element for any added atoms. That with no reservoir has each cell at the potentials that favour it least, of those that the two crystals allow. A relaxation has settled once its forces are under 0.12 eV/Å and the next step promises under 0.03 eV, or once they are under 0.35 eV/Å and two steps have gained under 0.03 eV.", "check_against_measurements": {"summary": "This method failed its comparison with measurements on such contacts. Against 47 published barriers of cleanly laid contacts on III–V crystals, nearly all pure metals and two on an antimony-covered face, it was 0.30 eV off (root mean square), and 0.19 eV too low on average. The difference between two contacts on one crystal was 0.22 eV off, which is worse than the 0.17 eV of predicting none, though the difference between two semiconductors under one metal did beat that. These compounds, the ordered alloys and interface energies are unchecked. So these values are this method's, and aren't known to be a real contact's.", "properties": {}}, "notes": ["arsenic's chemical potential is against its layers as r²SCAN relaxed them, which lie much further apart than in grey arsenic", "every interface is clean and at 0 K; the search lets the outer 3 to 4 Å of each crystal mix, which for a reactive metal can take up most or all of the contact, as that may be only 11 Å thick", "the search is short and can miss the lowest arrangement, and the barriers have no image lowering or band bending", "the k-mesh is shifted to leave out the zone's centre, so states at a band's very edge aren't sampled; a negative barrier means that the Fermi level lies in the band, and its size is rough", "VASP supplied the band edges' small steps from the k-mesh to the true extrema, and the spin–orbit shift"], "caution": "Some of these results are doubtful; see the notes after them.", "electron_barrier_eV": 0.57, "hole_barrier_eV": 1.42, "hse06_band_gap_eV": 1.99, "interface_energy_J_per_m2": -0.12, "interface_energy_with_no_reservoir_J_per_m2": 0.49, "values_are": "means over the cells", "cells_without_a_result": 0, "barrier_standard_error_eV": 0.12, "barrier_standard_error_is": "from these cells' scatter", "chemical_potentials_against_the_elements_eV": {"Al": -0.63, "As": -0.63, "Zr": -0.39, "Ir": -1.16}, "cells": [{"contact_face": "(101)", "contact_strains_percent": [5.4, -6.9], "area_angstrom2": 64.4, "formula": "Al31As37Ir8Zr30", "electron_barrier_eV": 0.67, "hole_barrier_eV": 1.32, "interface_energy_J_per_m2": -0.36, "rough_electron_barriers_at_the_semiconductors_upper_and_lower_faces_from_the_field_in_its_middle_eV": [0.98, 0.36], "k_mesh": [4, 4, 1], "largest_force_eV_per_angstrom": 0.075, "relaxation_settled": true, "thickest_mixed_layer_angstrom": 1.9, "contact_atoms": 38, "contact_atoms_over_3.6_angstrom_from_the_semiconductors": 17, "structure_from_the_learned_potential": {"lattice_angstrom": [[8.028, 0.0, 0.0], [0.0, 8.028, 0.0], [-0.356, 2.315, 36.035]], "species": ["Zr", "Ir", "Ir", "Zr", "Zr", "Zr", "Ir", "Zr", "As", "Zr", "Zr", "As", "Zr", "As", "As", "As", "Zr", "Al", "Al", "Al", "Al", "As", "As", "As", "As", "Al", "Al", "Al", "Al", "As", "As", "As", "As", "Al", "Al", "Al", "Al", "As", "As", "As", "As", "Al", "Al", "Al", "Al", "As", "As", "As", "As", "Al", "Al", "Al", "Al", "As", "As", "As", "As", "Al", "Al", "Al", "Al", "As", "As", "As", "As", "Al", "Al", "Al", "Al", "As", "As", "As", "As", "Al", "Al", "Al", "Zr", "As", "Zr", "As", "As", "As", "Zr", "Zr", "Zr", "Zr", "Zr", "Ir", "Zr", "Zr", "Zr", "Ir", "Zr", "Ir", "Zr", "Zr", "Ir", "Zr", "Zr", "Zr", "Zr", "Zr", "Zr", "Ir", "Zr", "Zr"], "cartesian_positions_angstrom": [[2.512, 2.603, -15.618], [0.164, 0.477, -15.22], [3.254, 5.215, -15.311], [5.751, 6.065, -15.104], [7.681, 3.149, -14.381], [0.772, 6.077, -14.257], [4.164, 0.369, -14.023], [4.779, 2.981, -13.365], [2.288, 3.943, -13.2], [1.743, 1.21, -12.834], [6.609, 8.014, -12.832], [6.366, 5.183, -12.574], [3.692, 6.25, -12.386], [7.372, 2.216, -11.75], [1.03, 7.011, -11.596], [4.092, 0.959, -11.411], [0.695, 4.404, -11.19], [5.385, 6.083, -10.076], [2.016, 1.777, -10.074], [5.812, 1.914, -9.899], [2.646, 6.133, -9.73], [5.982, 4.052, -8.682], [1.97, 3.956, -8.645], [6.082, 7.942, -8.534], [2.066, 0.034, -8.354], [4.022, 4.045, -7.148], [7.984, 3.983, -7.158], [0.01, 7.973, -7.055], [4.102, 0.054, -7.035], [4.014, 6.03, -5.697], [4.028, 2.069, -5.68], [8.024, 5.959, -5.693], [8.014, 1.995, -5.707], [6.021, 2.007, -4.257], [6.021, 6.021, -4.257], [2.007, 2.007, -4.257], [2.007, 6.021, -4.257], [6.021, 4.014, -2.838], [6.021, 0.0, -2.838], [2.007, 4.014, -2.838], [2.007, 0.0, -2.838], [0.0, 0.0, -1.419], [0.0, 4.014, -1.419], [4.014, 0.0, -1.419], [4.014, 4.014, -1.419], [0.0, 2.007, 0.0], [0.0, 6.021, 0.0], [4.014, 2.007, 0.0], [4.014, 6.021, 0.0], [2.007, 6.021, 1.419], [2.007, 2.007, 1.419], [6.021, 6.021, 1.419], [6.021, 2.007, 1.419], [2.007, 0.0, 2.838], [2.007, 4.014, 2.838], [6.021, 0.0, 2.838], [6.021, 4.014, 2.838], [4.014, 4.014, 4.257], [4.014, 0.0, 4.257], [8.028, 4.014, 4.257], [8.028, 0.0, 4.257], [4.046, 6.052, 5.704], [4.032, 1.984, 5.65], [8.004, 6.038, 5.688], [8.013, 1.985, 5.699], [2.042, 1.922, 7.058], [1.996, 6.054, 7.062], [5.986, 2.1, 7.119], [6.043, 6.037, 7.179], [2.02, 3.975, 8.264], [6.135, 0.105, 8.581], [5.825, 4.057, 8.632], [2.078, 7.972, 8.683], [0.008, 3.56, 9.577], [0.08, 0.912, 9.89], [4.219, 7.901, 10.052], [3.607, 4.006, 10.448], [1.212, 4.992, 11.285], [1.953, 7.498, 11.72], [3.59, 1.75, 11.872], [5.325, 4.93, 12.118], [7.373, 0.206, 12.3], [0.922, 2.477, 12.313], [4.88, 7.424, 13.065], [7.573, 5.585, 13.323], [5.959, 2.498, 13.311], [2.7, 4.819, 13.627], [5.138, 4.895, 14.697], [3.259, 1.844, 14.724], [0.489, 0.289, 14.896], [0.218, 3.26, 15.369], [5.832, 0.882, 15.569], [3.491, 6.849, 15.813], [1.056, 5.764, 15.71], [6.551, 6.412, 16.471], [5.529, 3.304, 16.709], [1.815, 1.55, 17.052], [2.777, 4.081, 17.262], [4.368, 0.756, 17.886], [7.408, 1.312, 18.273], [1.585, 7.096, 18.282], [7.959, 4.304, 18.47], [4.626, 5.984, 19.026], [7.116, 6.851, 19.298], [5.295, 3.308, 19.984], [2.307, 2.006, 19.883]]}, "structure_relaxed_in_r2scan": {"lattice_angstrom": [[8.028, 0.0, 0.0], [0.0, 8.028, 0.0], [-0.309, 2.408, 36.049]], "species": ["Zr", "Ir", "Ir", "Zr", "Zr", "Zr", "Ir", "Zr", "As", "Zr", "Zr", "As", "Zr", "As", "As", "As", "Zr", "Al", "Al", "Al", "Al", "As", "As", "As", "As", "Al", "Al", "Al", "Al", "As", "As", "As", "As", "Al", "Al", "Al", "Al", "As", "As", "As", "As", "Al", "Al", "Al", "Al", "As", "As", "As", "As", "Al", "Al", "Al", "Al", "As", "As", "As", "As", "Al", "Al", "Al", "Al", "As", "As", "As", "As", "Al", "Al", "Al", "Al", "As", "As", "As", "As", "Al", "Al", "Al", "Zr", "As", "Zr", "As", "As", "As", "Zr", "Zr", "Zr", "Zr", "Zr", "Ir", "Zr", "Zr", "Zr", "Ir", "Zr", "Ir", "Zr", "Zr", "Ir", "Zr", "Zr", "Zr", "Zr", "Zr", "Zr", "Ir", "Zr", "Zr"], "cartesian_positions_angstrom": [[2.462, 2.638, -15.591], [0.154, 0.429, -15.246], [3.285, 5.218, -15.269], [5.777, 6.052, -15.114], [7.695, 3.107, -14.399], [0.781, 6.01, -14.291], [4.104, 0.388, -14.057], [4.78, 2.925, -13.37], [2.286, 3.913, -13.105], [1.705, 1.191, -12.83], [6.537, 7.981, -12.818], [6.342, 5.122, -12.595], [3.695, 6.256, -12.399], [7.307, 2.206, -11.795], [0.975, 6.982, -11.633], [4.056, 0.929, -11.373], [0.614, 4.406, -11.167], [5.423, 6.096, -10.134], [2.013, 1.846, -10.051], [5.805, 1.898, -9.91], [2.64, 6.183, -9.756], [5.999, 4.054, -8.696], [1.992, 4.006, -8.631], [6.072, 7.94, -8.525], [2.053, 0.068, -8.359], [4.042, 4.064, -7.161], [7.988, 3.983, -7.169], [0.003, 7.978, -7.058], [4.094, 0.065, -7.038], [4.017, 6.037, -5.688], [4.028, 2.087, -5.677], [8.026, 5.96, -5.688], [8.015, 2.0, -5.7], [6.021, 2.007, -4.257], [6.021, 6.021, -4.257], [2.007, 2.007, -4.257], [2.007, 6.021, -4.257], [6.021, 4.014, -2.838], [6.021, 0.0, -2.838], [2.007, 4.014, -2.838], [2.007, 0.0, -2.838], [0.0, 0.0, -1.419], [0.0, 4.014, -1.419], [4.014, 0.0, -1.419], [4.014, 4.014, -1.419], [0.0, 2.007, 0.0], [0.0, 6.021, 0.0], [4.014, 2.007, 0.0], [4.014, 6.021, 0.0], [2.007, 6.021, 1.419], [2.007, 2.007, 1.419], [6.021, 6.021, 1.419], [6.021, 2.007, 1.419], [2.007, 0.0, 2.838], [2.007, 4.014, 2.838], [6.021, 0.0, 2.838], [6.021, 4.014, 2.838], [4.014, 4.014, 4.257], [4.014, 0.0, 4.257], [8.028, 4.014, 4.257], [8.028, 0.0, 4.257], [4.043, 6.048, 5.702], [4.025, 1.984, 5.642], [8.008, 6.036, 5.681], [7.999, 1.991, 5.687], [2.031, 1.894, 7.05], [1.995, 6.041, 7.076], [5.968, 2.101, 7.128], [6.046, 6.028, 7.18], [2.029, 3.948, 8.248], [6.134, 0.097, 8.559], [5.842, 4.064, 8.649], [2.048, 7.971, 8.686], [0.032, 3.551, 9.611], [0.03, 0.883, 9.951], [4.212, 7.813, 10.009], [3.596, 4.004, 10.45], [1.237, 4.969, 11.304], [1.977, 7.52, 11.768], [3.587, 1.764, 11.904], [5.367, 4.845, 12.086], [7.353, 0.178, 12.346], [0.882, 2.458, 12.387], [4.829, 7.366, 12.912], [7.563, 5.549, 13.32], [5.941, 2.45, 13.386], [2.702, 4.764, 13.647], [5.14, 4.897, 14.671], [3.206, 1.797, 14.735], [0.457, 0.288, 14.923], [0.207, 3.257, 15.39], [5.829, 0.837, 15.68], [3.543, 6.897, 15.708], [1.064, 5.77, 15.683], [6.562, 6.376, 16.52], [5.507, 3.287, 16.686], [1.813, 1.596, 17.069], [2.779, 4.192, 17.311], [4.378, 0.776, 17.943], [7.405, 1.314, 18.229], [1.644, 7.146, 18.263], [7.985, 4.301, 18.493], [4.702, 6.032, 19.122], [7.23, 6.908, 19.325], [5.341, 3.303, 19.953], [2.314, 2.105, 19.866]]}}, {"contact_face": "(101)", "contact_strains_percent": [5.4, -6.9], "area_angstrom2": 64.4, "formula": "Al32As38Ir12Zr42", "electron_barrier_eV": 0.27, "hole_barrier_eV": 1.72, "interface_energy_J_per_m2": -0.3, "k_mesh": [4, 4, 1], "largest_force_eV_per_angstrom": 0.092, "relaxation_settled": true, "thickest_mixed_layer_angstrom": 2.5, "contact_atoms": 54, "contact_atoms_over_3.6_angstrom_from_the_semiconductors": 34, "structure_from_the_learned_potential": {"lattice_angstrom": [[8.028, 0.0, 0.0], [0.0, 8.028, 0.0], [-1.882, 1.846, 41.277]], "species": ["Zr", "Ir", "Ir", "Zr", "Zr", "Zr", "Ir", "Zr", "As", "Zr", "Zr", "Zr", "As", "As", "As", "Zr", "As", "Zr", "Al", "Al", "Al", "Al", "As", "As", "As", "As", "Al", "Al", "Al", "Al", "As", "As", "As", "As", "Al", "Al", "Al", "Al", "As", "As", "As", "As", "Al", "Al", "Al", "Al", "As", "As", "As", "As", "Al", "Al", "Al", "Al", "As", "As", "As", "As", "Al", "Al", "Al", "Al", "As", "As", "As", "As", "Al", "Al", "Al", "Al", "As", "As", "As", "As", "Al", "Al", "Al", "Al", "Zr", "As", "Zr", "As", "As", "As", "Zr", "Zr", "Zr", "As", "Zr", "Ir", "Zr", "Zr", "Zr", "Ir", "Ir", "Zr", "Zr", "Zr", "Ir", "Zr", "Zr", "Zr", "Zr", "Zr", "Zr", "Ir", "Zr", "Zr", "Zr", "Ir", "Ir", "Zr", "Zr", "Zr", "Ir", "Zr", "Zr", "Zr", "Zr", "Zr", "Zr", "Ir", "Zr", "Zr"], "cartesian_positions_angstrom": [[2.957, 2.892, -15.732], [5.408, 2.004, -15.607], [0.602, 5.142, -15.504], [6.322, 7.568, -15.433], [6.041, 4.538, -14.717], [3.146, 5.78, -14.703], [0.517, 1.181, -14.167], [2.99, 0.559, -13.62], [5.205, 6.955, -13.115], [1.413, 3.506, -13.067], [6.04, 1.737, -12.859], [7.875, 6.724, -12.569], [7.11, 4.15, -12.169], [2.451, 6.211, -12.018], [3.63, 2.294, -11.635], [4.713, 4.773, -11.505], [0.324, 1.136, -11.486], [4.376, 7.788, -10.644], [6.292, 1.954, -10.086], [1.975, 1.977, -9.89], [6.631, 6.123, -9.85], [1.238, 6.081, -9.866], [5.976, 3.982, -8.671], [1.924, 4.041, -8.597], [2.137, 7.983, -8.523], [6.044, 0.079, -8.426], [3.981, 4.018, -7.188], [7.976, 4.003, -7.146], [0.079, 0.013, -7.079], [4.056, 8.022, -6.982], [4.019, 5.971, -5.689], [4.006, 2.052, -5.694], [8.025, 6.007, -5.714], [8.03, 2.023, -5.693], [6.021, 2.007, -4.257], [6.021, 6.021, -4.257], [2.007, 2.007, -4.257], [2.007, 6.021, -4.257], [6.021, 4.014, -2.838], [6.021, 0.0, -2.838], [2.007, 4.014, -2.838], [2.007, 0.0, -2.838], [0.0, 0.0, -1.419], [0.0, 4.014, -1.419], [4.014, 0.0, -1.419], [4.014, 4.014, -1.419], [0.0, 2.007, 0.0], [0.0, 6.021, 0.0], [4.014, 2.007, 0.0], [4.014, 6.021, 0.0], [2.007, 6.021, 1.419], [2.007, 2.007, 1.419], [6.021, 6.021, 1.419], [6.021, 2.007, 1.419], [2.007, 0.0, 2.838], [2.007, 4.014, 2.838], [6.021, 0.0, 2.838], [6.021, 4.014, 2.838], [4.014, 4.014, 4.257], [4.014, 0.0, 4.257], [8.028, 4.014, 4.257], [8.028, 0.0, 4.257], [3.97, 6.026, 5.69], [3.995, 2.003, 5.712], [8.078, 6.012, 5.696], [8.038, 2.009, 5.696], [6.018, 6.069, 6.984], [6.024, 2.09, 7.077], [1.992, 1.951, 7.144], [2.018, 5.992, 7.185], [6.107, 0.027, 8.428], [5.981, 4.149, 8.525], [2.038, 3.93, 8.594], [1.985, 7.98, 8.679], [4.08, 3.257, 9.866], [4.127, 0.618, 9.854], [-0.022, 3.986, 9.89], [7.977, 0.276, 10.082], [5.776, 6.378, 10.64], [7.154, 2.344, 11.483], [2.766, 6.725, 11.501], [0.279, 5.654, 11.628], [4.195, 4.463, 12.019], [2.135, 1.089, 12.172], [4.708, 1.857, 12.56], [7.745, 0.036, 12.858], [1.492, 3.434, 13.041], [4.942, 7.218, 13.112], [6.584, 5.015, 13.627], [7.203, 2.541, 14.165], [3.764, 5.142, 14.703], [2.524, 8.03, 14.716], [5.558, 0.293, 15.432], [3.134, 2.586, 15.507], [-0.01, 7.385, 15.589], [0.882, 4.935, 15.737], [0.647, 1.905, 16.328], [5.718, 3.13, 16.302], [3.753, 6.712, 16.984], [6.248, 5.824, 17.334], [3.025, 4.162, 17.798], [1.286, 6.964, 18.079], [3.55, 1.177, 18.046], [6.562, 0.686, 18.416], [0.198, 3.923, 18.838], [1.078, 1.403, 19.221], [5.515, 3.385, 19.708], [4.234, 6.259, 19.862], [7.258, 6.56, 20.475], [1.69, 5.553, 20.637], [4.956, 0.793, 20.638], [2.7, 3.094, 20.794], [2.389, 0.07, 21.412], [7.538, 1.348, 21.566], [5.565, 4.94, 22.055], [0.057, 4.056, 22.435], [4.839, 2.391, 22.859], [3.095, 5.146, 23.19], [5.333, 7.41, 23.223], [0.296, 6.887, 23.476], [1.952, 2.085, 23.944], [2.84, 7.618, 24.29], [7.281, 1.553, 24.97], [6.066, 4.511, 24.936]]}, "structure_relaxed_in_r2scan": {"lattice_angstrom": [[8.028, 0.0, 0.0], [0.0, 8.028, 0.0], [-1.862, 1.753, 41.32]], "species": ["Zr", "Ir", "Ir", "Zr", "Zr", "Zr", "Ir", "Zr", "As", "Zr", "Zr", "Zr", "As", "As", "As", "Zr", "As", "Zr", "Al", "Al", "Al", "Al", "As", "As", "As", "As", "Al", "Al", "Al", "Al", "As", "As", "As", "As", "Al", "Al", "Al", "Al", "As", "As", "As", "As", "Al", "Al", "Al", "Al", "As", "As", "As", "As", "Al", "Al", "Al", "Al", "As", "As", "As", "As", "Al", "Al", "Al", "Al", "As", "As", "As", "As", "Al", "Al", "Al", "Al", "As", "As", "As", "As", "Al", "Al", "Al", "Al", "Zr", "As", "Zr", "As", "As", "As", "Zr", "Zr", "Zr", "As", "Zr", "Ir", "Zr", "Zr", "Zr", "Ir", "Ir", "Zr", "Zr", "Zr", "Ir", "Zr", "Zr", "Zr", "Zr", "Zr", "Zr", "Ir", "Zr", "Zr", "Zr", "Ir", "Ir", "Zr", "Zr", "Zr", "Ir", "Zr", "Zr", "Zr", "Zr", "Zr", "Zr", "Ir", "Zr", "Zr"], "cartesian_positions_angstrom": [[3.028, 2.918, -15.709], [5.524, 2.071, -15.598], [0.625, 5.234, -15.526], [6.363, 7.604, -15.455], [6.061, 4.566, -14.748], [3.147, 5.789, -14.734], [0.472, 1.225, -14.263], [2.95, 0.584, -13.624], [5.185, 6.964, -13.176], [1.424, 3.53, -13.07], [5.978, 1.726, -12.824], [7.881, 6.751, -12.636], [7.099, 4.18, -12.194], [2.42, 6.218, -12.026], [3.569, 2.317, -11.631], [4.676, 4.77, -11.59], [0.279, 1.21, -11.527], [4.411, 7.777, -10.699], [6.226, 1.965, -10.081], [1.932, 1.945, -9.89], [6.626, 6.066, -9.892], [1.233, 6.061, -9.862], [6.004, 3.969, -8.625], [1.927, 4.022, -8.58], [2.115, 7.961, -8.5], [6.045, 0.043, -8.436], [3.985, 4.02, -7.193], [7.984, 3.988, -7.125], [0.06, 0.007, -7.084], [4.06, 8.016, -7.003], [4.019, 5.974, -5.676], [4.008, 2.047, -5.688], [8.025, 6.006, -5.695], [8.031, 2.006, -5.668], [6.021, 2.007, -4.257], [6.021, 6.021, -4.257], [2.007, 2.007, -4.257], [2.007, 6.021, -4.257], [6.021, 4.014, -2.838], [6.021, 0.0, -2.838], [2.007, 4.014, -2.838], [2.007, 0.0, -2.838], [0.0, 0.0, -1.419], [0.0, 4.014, -1.419], [4.014, 0.0, -1.419], [4.014, 4.014, -1.419], [0.0, 2.007, 0.0], [0.0, 6.021, 0.0], [4.014, 2.007, 0.0], [4.014, 6.021, 0.0], [2.007, 6.021, 1.419], [2.007, 2.007, 1.419], [6.021, 6.021, 1.419], [6.021, 2.007, 1.419], [2.007, 0.0, 2.838], [2.007, 4.014, 2.838], [6.021, 0.0, 2.838], [6.021, 4.014, 2.838], [4.014, 4.014, 4.257], [4.014, 0.0, 4.257], [8.028, 4.014, 4.257], [8.028, 0.0, 4.257], [3.96, 6.025, 5.674], [3.991, 2.004, 5.695], [8.061, 6.014, 5.687], [8.022, 2.01, 5.667], [6.001, 6.066, 7.0], [6.02, 2.066, 7.08], [1.974, 1.961, 7.126], [2.005, 5.989, 7.19], [6.051, 0.023, 8.432], [5.942, 4.12, 8.496], [2.0, 3.934, 8.578], [1.946, 8.006, 8.624], [4.04, 3.238, 9.856], [4.046, 0.605, 9.883], [-0.079, 3.935, 9.888], [7.968, 0.204, 10.08], [5.747, 6.412, 10.691], [7.196, 2.278, 11.514], [2.732, 6.68, 11.564], [0.281, 5.57, 11.632], [4.18, 4.424, 12.019], [2.139, 1.07, 12.187], [4.709, 1.856, 12.629], [7.71, -0.048, 12.818], [1.484, 3.42, 13.064], [4.913, 7.185, 13.164], [6.569, 4.959, 13.623], [7.197, 2.476, 14.244], [3.739, 5.142, 14.724], [2.513, 8.052, 14.739], [5.551, 0.323, 15.446], [3.169, 2.618, 15.513], [0.014, 7.505, 15.587], [0.862, 5.013, 15.707], [0.69, 2.015, 16.388], [5.721, 3.138, 16.331], [3.788, 6.757, 17.0], [6.287, 5.86, 17.311], [3.042, 4.183, 17.82], [1.311, 7.022, 18.073], [3.592, 1.208, 18.082], [6.569, 0.702, 18.407], [0.252, 4.005, 18.87], [1.105, 1.446, 19.204], [5.547, 3.369, 19.768], [4.302, 6.241, 19.874], [7.299, 6.58, 20.473], [1.758, 5.598, 20.653], [4.957, 0.771, 20.653], [2.742, 3.111, 20.834], [2.398, 0.11, 21.436], [7.554, 1.352, 21.543], [5.628, 4.937, 22.102], [0.16, 4.083, 22.432], [4.882, 2.37, 22.902], [3.175, 5.138, 23.24], [5.389, 7.419, 23.225], [0.337, 6.866, 23.487], [2.013, 2.087, 23.995], [2.908, 7.613, 24.308], [7.318, 1.511, 24.973], [6.197, 4.512, 24.917]]}}, {"contact_face": "(100)", "contact_strains_percent": [5.4, -0.8], "area_angstrom2": 64.4, "formula": "Al32As36Ir9Zr32", "electron_barrier_eV": 0.51, "hole_barrier_eV": 1.49, "interface_energy_J_per_m2": 0.08, "rough_electron_barriers_at_the_semiconductors_upper_and_lower_faces_from_the_field_in_its_middle_eV": [0.56, 0.45], "k_mesh": [6, 2, 1], "largest_force_eV_per_angstrom": 0.098, "relaxation_settled": true, "thickest_mixed_layer_angstrom": 1.9, "contact_atoms": 41, "contact_atoms_over_3.6_angstrom_from_the_semiconductors": 21, "structure_from_the_learned_potential": {"lattice_angstrom": [[-4.014, 4.014, 0.0], [-8.028, -8.028, 0.0], [4.942, 1.167, 37.403]], "species": ["Zr", "Zr", "Zr", "Ir", "Zr", "Ir", "Zr", "Zr", "Zr", "As", "Zr", "As", "As", "As", "Al", "Al", "Al", "Al", "As", "As", "As", "As", "Al", "Al", "Al", "Al", "As", "As", "As", "As", "Al", "Al", "Al", "Al", "As", "As", "As", "As", "Al", "Al", "Al", "Al", "As", "As", "As", "As", "Al", "Al", "Al", "Al", "As", "As", "As", "As", "Al", "Al", "Al", "Al", "As", "As", "As", "As", "Al", "Al", "Al", "Al", "As", "As", "As", "As", "Al", "Al", "Al", "Al", "As", "As", "Zr", "As", "Zr", "Zr", "Ir", "Zr", "Zr", "As", "Zr", "Zr", "Zr", "Zr", "Zr", "Ir", "Ir", "Zr", "Zr", "Zr", "Zr", "Zr", "Zr", "Zr", "Ir", "Ir", "Zr", "Zr", "Zr", "Zr", "Zr", "Ir", "Ir", "Zr", "Zr"], "cartesian_positions_angstrom": [[-10.914, -4.16, -15.162], [-6.488, -1.896, -14.732], [-3.282, -2.272, -14.434], [-9.228, -2.554, -13.951], [-7.717, -4.996, -13.906], [-4.564, 2.435, -13.671], [-1.958, 0.67, -13.448], [-5.324, -0.182, -12.519], [-4.872, -4.319, -12.561], [-7.142, -2.568, -12.124], [-10.359, -3.848, -11.948], [-3.613, -2.094, -11.529], [-8.418, -6.033, -11.459], [-3.947, 1.882, -11.331], [-6.139, -5.75, -10.156], [-5.77, -2.104, -10.076], [-5.898, 2.01, -9.855], [-2.073, 1.941, -9.759], [-10.072, -3.892, -8.648], [-5.986, -0.086, -8.588], [-6.028, -3.967, -8.51], [-2.007, -0.05, -8.41], [-8.077, -3.967, -7.144], [-7.997, -0.039, -7.124], [-12.0, -3.982, -7.082], [-4.048, -0.036, -7.052], [-8.033, -2.009, -5.691], [-4.012, -2.053, -5.69], [-4.008, 2.011, -5.697], [-8.029, -5.978, -5.709], [-6.021, -6.021, -4.257], [-6.021, -2.007, -4.257], [-2.007, -2.007, -4.257], [-10.034, -6.021, -4.257], [-6.021, -4.014, -2.838], [-6.021, 0.0, -2.838], [-2.007, 0.0, -2.838], [-10.034, -4.014, -2.838], [-8.028, -4.014, -1.419], [-4.014, -4.014, -1.419], [-4.014, 0.0, -1.419], [-8.028, -8.028, -1.419], [-8.028, -2.007, 0.0], [-4.014, -2.007, 0.0], [-4.014, 2.007, 0.0], [-8.028, -6.021, 0.0], [-6.021, -6.021, 1.419], [-6.021, -2.007, 1.419], [-2.007, -2.007, 1.419], [-2.007, 2.007, 1.419], [-6.021, -4.014, 2.838], [-6.021, 0.0, 2.838], [-2.007, 0.0, 2.838], [-10.034, -4.014, 2.838], [-8.028, -4.014, 4.257], [-4.014, -4.014, 4.257], [-4.014, 0.0, 4.257], [-8.028, -8.028, 4.257], [-8.152, -2.011, 5.697], [-4.049, -2.02, 5.666], [-3.896, 2.037, 5.667], [-7.99, -6.038, 5.748], [-1.946, -1.949, 6.921], [-6.129, -2.064, 7.014], [-9.959, -6.028, 7.188], [-6.057, -6.029, 7.289], [-5.926, 0.038, 8.199], [-2.093, -0.093, 8.537], [-6.23, -3.918, 8.656], [-9.897, -4.091, 8.75], [-3.923, -3.388, 9.339], [-4.05, 3.639, 9.802], [-4.224, -0.612, 9.843], [-8.056, -3.634, 10.581], [-7.667, -1.033, 11.159], [-4.367, 1.468, 11.364], [-5.452, -2.789, 11.587], [-7.942, -6.668, 11.583], [-2.148, -0.45, 12.09], [-10.252, -4.94, 12.109], [-7.656, -4.421, 12.982], [-9.273, -1.967, 13.139], [-6.809, 0.332, 13.355], [-4.363, -1.211, 13.562], [-3.784, 1.582, 14.179], [-8.304, -7.22, 14.21], [-6.173, -3.009, 14.638], [-2.46, -1.367, 15.482], [-9.338, -4.282, 15.272], [-8.063, -0.995, 15.376], [-1.94, 1.182, 16.35], [-6.596, -5.611, 16.313], [-5.356, -0.23, 16.294], [-3.881, 3.147, 17.005], [-4.2, -3.107, 17.421], [-7.696, -2.749, 17.51], [-8.79, -5.74, 18.511], [-3.051, -0.009, 18.497], [-10.261, -3.217, 18.516], [-5.58, 1.416, 18.442], [-6.113, -1.157, 19.43], [-5.782, -4.67, 19.447], [-3.873, 3.177, 20.022], [-8.721, -3.552, 20.786], [-3.246, -2.379, 20.547], [-1.882, 1.192, 20.697], [-8.094, -1.028, 21.54], [-4.406, 0.493, 21.502], [-7.404, -6.258, 21.779]]}, "structure_relaxed_in_r2scan": {"lattice_angstrom": [[-4.014, 4.014, 0.0], [-8.028, -8.028, 0.0], [4.907, 1.105, 37.334]], "species": ["Zr", "Zr", "Zr", "Ir", "Zr", "Ir", "Zr", "Zr", "Zr", "As", "Zr", "As", "As", "As", "Al", "Al", "Al", "Al", "As", "As", "As", "As", "Al", "Al", "Al", "Al", "As", "As", "As", "As", "Al", "Al", "Al", "Al", "As", "As", "As", "As", "Al", "Al", "Al", "Al", "As", "As", "As", "As", "Al", "Al", "Al", "Al", "As", "As", "As", "As", "Al", "Al", "Al", "Al", "As", "As", "As", "As", "Al", "Al", "Al", "Al", "As", "As", "As", "As", "Al", "Al", "Al", "Al", "As", "As", "Zr", "As", "Zr", "Zr", "Ir", "Zr", "Zr", "As", "Zr", "Zr", "Zr", "Zr", "Zr", "Ir", "Ir", "Zr", "Zr", "Zr", "Zr", "Zr", "Zr", "Zr", "Ir", "Ir", "Zr", "Zr", "Zr", "Zr", "Zr", "Ir", "Ir", "Zr", "Zr"], "cartesian_positions_angstrom": [[-10.895, -4.131, -15.182], [-6.447, -1.869, -14.717], [-3.22, -2.274, -14.457], [-9.2, -2.528, -13.959], [-7.761, -4.917, -13.906], [-4.506, 2.391, -13.657], [-1.814, 0.69, -13.564], [-5.299, -0.136, -12.512], [-4.826, -4.318, -12.578], [-7.095, -2.497, -12.119], [-10.428, -3.84, -11.992], [-3.623, -2.075, -11.498], [-8.387, -5.97, -11.447], [-3.961, 1.935, -11.281], [-6.136, -5.75, -10.139], [-5.739, -2.157, -10.073], [-5.919, 2.016, -9.824], [-2.051, 1.931, -9.762], [-10.075, -3.903, -8.634], [-5.988, -0.105, -8.59], [-6.027, -3.981, -8.476], [-2.009, -0.045, -8.38], [-8.086, -3.98, -7.137], [-7.992, -0.05, -7.121], [-11.994, -3.996, -7.074], [-4.057, -0.037, -7.056], [-8.034, -2.016, -5.672], [-4.01, -2.055, -5.679], [-4.012, 2.002, -5.676], [-8.03, -5.988, -5.689], [-6.021, -6.021, -4.257], [-6.021, -2.007, -4.257], [-2.007, -2.007, -4.257], [-10.034, -6.021, -4.257], [-6.021, -4.014, -2.838], [-6.021, 0.0, -2.838], [-2.007, 0.0, -2.838], [-10.034, -4.014, -2.838], [-8.028, -4.014, -1.419], [-4.014, -4.014, -1.419], [-4.014, 0.0, -1.419], [-8.028, -8.028, -1.419], [-8.028, -2.007, 0.0], [-4.014, -2.007, 0.0], [-4.014, 2.007, 0.0], [-8.028, -6.021, 0.0], [-6.021, -6.021, 1.419], [-6.021, -2.007, 1.419], [-2.007, -2.007, 1.419], [-2.007, 2.007, 1.419], [-6.021, -4.014, 2.838], [-6.021, 0.0, 2.838], [-2.007, 0.0, 2.838], [-10.034, -4.014, 2.838], [-8.028, -4.014, 4.257], [-4.014, -4.014, 4.257], [-4.014, 0.0, 4.257], [-8.028, -8.028, 4.257], [-8.141, -2.01, 5.686], [-4.043, -2.02, 5.654], [-3.895, 2.033, 5.655], [-7.981, -6.038, 5.73], [-1.938, -1.96, 6.934], [-6.121, -2.059, 7.026], [-9.95, -6.024, 7.186], [-6.049, -6.032, 7.295], [-5.898, 0.03, 8.221], [-2.086, -0.092, 8.521], [-6.203, -3.919, 8.642], [-9.872, -4.089, 8.747], [-3.895, -3.392, 9.38], [-4.044, 3.652, 9.769], [-4.183, -0.588, 9.884], [-8.012, -3.57, 10.562], [-7.676, -1.077, 11.143], [-4.304, 1.529, 11.34], [-5.408, -2.766, 11.62], [-7.968, -6.688, 11.568], [-2.136, -0.523, 12.13], [-10.207, -4.888, 12.096], [-7.669, -4.431, 12.992], [-9.349, -1.863, 13.151], [-6.867, 0.35, 13.332], [-4.423, -1.13, 13.561], [-3.779, 1.599, 14.175], [-8.337, -7.208, 14.204], [-6.198, -2.97, 14.614], [-2.492, -1.355, 15.451], [-9.353, -4.229, 15.232], [-8.085, -0.914, 15.407], [-1.961, 1.193, 16.303], [-6.637, -5.586, 16.25], [-5.367, -0.187, 16.233], [-3.904, 3.15, 16.957], [-4.2, -3.038, 17.454], [-7.748, -2.762, 17.472], [-8.812, -5.761, 18.465], [-3.089, -0.016, 18.459], [-10.303, -3.255, 18.468], [-5.594, 1.458, 18.414], [-6.083, -1.136, 19.32], [-5.841, -4.742, 19.356], [-3.88, 3.138, 20.012], [-8.709, -3.609, 20.726], [-3.237, -2.324, 20.524], [-1.883, 1.139, 20.647], [-8.014, -1.035, 21.388], [-4.49, 0.469, 21.466], [-7.367, -6.306, 21.695]]}}, {"contact_face": "(100)", "contact_strains_percent": [5.4, -0.8], "area_angstrom2": 64.4, "formula": "Al32As36Ir14Zr41", "electron_barrier_eV": 0.84, "hole_barrier_eV": 1.16, "interface_energy_J_per_m2": 0.11, "k_mesh": [6, 2, 1], "largest_force_eV_per_angstrom": 0.101, "relaxation_settled": true, "thickest_mixed_layer_angstrom": 1.9, "contact_atoms": 55, "contact_atoms_over_3.6_angstrom_from_the_semiconductors": 36, "structure_from_the_learned_potential": {"lattice_angstrom": [[4.014, 4.014, 0.0], [-8.028, 8.028, 0.0], [-1.938, 1.95, 41.693]], "species": ["Zr", "Zr", "Ir", "Zr", "Ir", "Zr", "Zr", "Zr", "Zr", "Ir", "Zr", "Zr", "As", "Ir", "As", "Zr", "As", "As", "Zr", "Al", "Al", "Al", "Al", "As", "As", "As", "As", "Al", "Al", "Al", "Al", "As", "As", "As", "As", "Al", "Al", "Al", "Al", "As", "As", "As", "As", "Al", "Al", "Al", "Al", "As", "As", "As", "As", "Al", "Al", "Al", "Al", "As", "As", "As", "As", "Al", "Al", "Al", "Al", "As", "As", "As", "As", "Al", "Al", "Al", "Al", "As", "As", "As", "As", "Al", "Al", "Al", "Al", "As", "As", "Zr", "As", "As", "Ir", "Zr", "Zr", "Ir", "Zr", "Zr", "Zr", "Zr", "Ir", "Zr", "Ir", "Zr", "Zr", "Zr", "Zr", "Zr", "Zr", "Ir", "Ir", "Zr", "Zr", "Zr", "Zr", "Zr", "Zr", "Ir", "Ir", "Zr", "Zr", "Zr", "Zr", "Zr", "Zr", "Ir", "Ir", "Zr", "Zr", "Zr", "Zr"], "cartesian_positions_angstrom": [[-4.958, 9.8, -16.169], [-2.262, 3.265, -16.152], [-1.553, 8.493, -16.057], [-6.238, 7.068, -15.445], [0.33, 2.525, -15.389], [-0.948, 5.954, -15.201], [2.35, 4.548, -14.637], [-3.786, 4.832, -13.907], [-3.305, 8.177, -13.862], [-4.162, 10.862, -13.373], [-6.466, 9.324, -13.23], [-0.754, 3.586, -13.166], [-5.568, 6.593, -12.862], [0.878, 6.137, -12.894], [-1.729, 6.274, -12.449], [2.417, 4.216, -11.489], [-4.051, 9.619, -11.144], [0.225, 2.285, -11.027], [-1.471, 8.554, -10.984], [-2.46, 2.902, -10.686], [-4.956, 7.354, -10.556], [-2.781, 5.922, -10.043], [-5.939, 10.061, -9.444], [2.062, 4.316, -8.627], [-2.076, 4.06, -8.579], [-2.046, 7.946, -8.515], [-6.026, 7.927, -8.401], [0.028, 4.044, -7.217], [-0.034, 7.966, -7.097], [3.949, 4.042, -7.078], [-3.997, 8.011, -7.041], [0.011, 2.058, -5.715], [-0.0, 5.978, -5.69], [-4.019, 5.979, -5.677], [-4.019, 10.05, -5.677], [-2.007, 10.034, -4.257], [2.007, 2.007, -4.257], [-2.007, 2.007, -4.257], [-2.007, 6.021, -4.257], [-6.021, 8.028, -2.838], [2.007, 4.014, -2.838], [-2.007, 4.014, -2.838], [-2.007, 8.028, -2.838], [0.0, 8.028, -1.419], [-4.014, 8.028, -1.419], [0.0, 0.0, -1.419], [0.0, 4.014, -1.419], [-4.014, 6.021, 0.0], [-4.014, 10.034, 0.0], [0.0, 2.007, 0.0], [0.0, 6.021, 0.0], [-2.007, 2.007, 1.419], [-2.007, 6.021, 1.419], [-2.007, 10.034, 1.419], [2.007, 2.007, 1.419], [-2.007, 4.014, 2.838], [-2.007, 8.028, 2.838], [-6.021, 8.028, 2.838], [2.007, 4.014, 2.838], [0.0, 0.0, 4.257], [0.0, 4.014, 4.257], [-4.014, 4.014, 4.257], [-4.014, 8.028, 4.257], [0.002, 1.994, 5.666], [-0.028, 6.028, 5.676], [-4.038, 6.018, 5.697], [-3.962, 10.04, 5.706], [-6.002, 10.025, 7.048], [-2.016, 2.082, 7.064], [-2.043, 5.977, 7.11], [-1.98, 10.03, 7.196], [1.816, 4.038, 8.376], [-1.876, 7.954, 8.555], [-5.849, 8.087, 8.58], [-2.022, 4.02, 8.596], [-0.133, 0.146, 9.502], [0.077, 7.209, 9.941], [-0.014, 4.494, 10.013], [-3.434, 7.67, 10.368], [-3.862, 10.243, 10.903], [-0.403, 1.967, 11.159], [-5.946, 8.472, 11.399], [-3.744, 4.336, 12.252], [0.638, 4.5, 12.513], [-3.984, 6.927, 12.686], [-2.451, 9.222, 12.906], [3.265, 3.557, 13.119], [0.847, 1.965, 13.37], [-1.284, 6.185, 13.5], [-1.902, 2.75, 13.562], [-5.485, 8.294, 14.475], [-4.146, 5.075, 14.936], [-3.436, 10.314, 15.164], [0.873, 4.03, 15.18], [-1.649, 4.563, 15.797], [-2.765, 7.746, 15.896], [-0.281, 1.158, 15.898], [0.462, 6.574, 16.541], [-5.419, 10.335, 17.103], [-5.69, 6.645, 17.217], [-0.433, 3.382, 18.141], [2.126, 4.882, 18.08], [-1.197, 8.107, 18.112], [-2.685, 5.605, 18.14], [-3.847, 8.66, 19.004], [-7.275, 8.391, 19.005], [0.473, 6.495, 19.648], [-4.959, 5.817, 20.285], [1.906, 3.165, 20.238], [-1.536, 4.498, 20.377], [-3.529, 10.502, 21.07], [-2.235, 7.112, 21.162], [-0.828, 1.884, 21.173], [-5.54, 8.504, 21.807], [-3.408, 4.224, 22.415], [0.35, 4.747, 22.412], [-2.415, 9.374, 23.343], [-3.905, 6.843, 23.351], [0.868, 2.128, 23.348], [3.37, 3.589, 23.299], [-1.764, 2.641, 24.238], [-1.322, 6.36, 24.266], [-5.484, 8.488, 24.915]]}, "structure_relaxed_in_r2scan": {"lattice_angstrom": [[4.014, 4.014, 0.0], [-8.028, 8.028, 0.0], [-1.951, 1.923, 41.59]], "species": ["Zr", "Zr", "Ir", "Zr", "Ir", "Zr", "Zr", "Zr", "Zr", "Ir", "Zr", "Zr", "As", "Ir", "As", "Zr", "As", "As", "Zr", "Al", "Al", "Al", "Al", "As", "As", "As", "As", "Al", "Al", "Al", "Al", "As", "As", "As", "As", "Al", "Al", "Al", "Al", "As", "As", "As", "As", "Al", "Al", "Al", "Al", "As", "As", "As", "As", "Al", "Al", "Al", "Al", "As", "As", "As", "As", "Al", "Al", "Al", "Al", "As", "As", "As", "As", "Al", "Al", "Al", "Al", "As", "As", "As", "As", "Al", "Al", "Al", "Al", "As", "As", "Zr", "As", "As", "Ir", "Zr", "Zr", "Ir", "Zr", "Zr", "Zr", "Zr", "Ir", "Zr", "Ir", "Zr", "Zr", "Zr", "Zr", "Zr", "Zr", "Ir", "Ir", "Zr", "Zr", "Zr", "Zr", "Zr", "Zr", "Ir", "Ir", "Zr", "Zr", "Zr", "Zr", "Zr", "Zr", "Ir", "Ir", "Zr", "Zr", "Zr", "Zr"], "cartesian_positions_angstrom": [[-4.886, 9.816, -16.129], [-2.233, 3.244, -16.109], [-1.506, 8.509, -16.013], [-6.196, 7.121, -15.428], [0.387, 2.518, -15.404], [-0.922, 5.923, -15.222], [2.392, 4.531, -14.637], [-3.762, 4.81, -13.898], [-3.239, 8.174, -13.91], [-4.105, 10.929, -13.268], [-6.41, 9.35, -13.246], [-0.741, 3.576, -13.189], [-5.531, 6.612, -12.857], [0.933, 6.045, -12.998], [-1.691, 6.257, -12.412], [2.422, 4.381, -11.435], [-4.125, 9.664, -11.091], [0.274, 2.376, -11.06], [-1.592, 8.568, -10.966], [-2.885, 3.287, -10.901], [-4.996, 7.372, -10.513], [-2.835, 5.888, -9.971], [-5.987, 10.09, -9.404], [2.062, 4.331, -8.584], [-2.06, 3.978, -8.631], [-2.042, 7.951, -8.478], [-6.046, 7.944, -8.37], [0.014, 4.034, -7.224], [0.012, 7.96, -7.126], [3.929, 4.029, -7.052], [-4.007, 8.0, -7.023], [0.008, 2.055, -5.699], [0.0, 5.975, -5.689], [-4.019, 5.961, -5.671], [-4.018, 10.036, -5.658], [-2.007, 10.034, -4.257], [2.007, 2.007, -4.257], [-2.007, 2.007, -4.257], [-2.007, 6.021, -4.257], [-6.021, 8.028, -2.838], [2.007, 4.014, -2.838], [-2.007, 4.014, -2.838], [-2.007, 8.028, -2.838], [0.0, 8.028, -1.419], [-4.014, 8.028, -1.419], [0.0, 0.0, -1.419], [0.0, 4.014, -1.419], [-4.014, 6.021, 0.0], [-4.014, 10.034, 0.0], [0.0, 2.007, 0.0], [0.0, 6.021, 0.0], [-2.007, 2.007, 1.419], [-2.007, 6.021, 1.419], [-2.007, 10.034, 1.419], [2.007, 2.007, 1.419], [-2.007, 4.014, 2.838], [-2.007, 8.028, 2.838], [-6.021, 8.028, 2.838], [2.007, 4.014, 2.838], [0.0, 0.0, 4.257], [0.0, 4.014, 4.257], [-4.014, 4.014, 4.257], [-4.014, 8.028, 4.257], [0.016, 1.999, 5.658], [-0.007, 6.037, 5.67], [-4.022, 6.025, 5.702], [-3.964, 10.044, 5.699], [-5.997, 10.033, 7.062], [-1.987, 2.106, 7.068], [-2.01, 5.998, 7.123], [-1.981, 10.055, 7.191], [1.816, 4.063, 8.361], [-1.855, 7.994, 8.542], [-5.831, 8.1, 8.596], [-1.922, 4.041, 8.614], [-0.129, 0.106, 9.492], [0.122, 7.359, 9.928], [0.054, 4.741, 9.979], [-3.436, 7.668, 10.338], [-3.934, 10.229, 10.917], [-0.58, 1.66, 11.386], [-5.977, 8.412, 11.424], [-3.81, 4.346, 12.25], [0.56, 4.363, 12.439], [-4.07, 6.909, 12.629], [-2.538, 9.145, 12.902], [3.172, 3.402, 13.303], [0.838, 1.864, 13.43], [-1.32, 6.125, 13.467], [-2.003, 2.733, 13.612], [-5.518, 8.182, 14.509], [-4.221, 5.055, 14.916], [-3.403, 10.169, 15.223], [0.768, 4.091, 15.147], [-1.725, 4.579, 15.788], [-2.756, 7.655, 15.87], [-0.384, 1.205, 15.877], [0.459, 6.593, 16.505], [-5.512, 10.387, 16.98], [-5.626, 6.6, 17.226], [-0.434, 3.402, 18.119], [2.06, 4.894, 18.063], [-1.154, 8.105, 18.117], [-2.677, 5.615, 18.172], [-3.805, 8.649, 18.929], [-7.319, 8.39, 18.928], [0.474, 6.505, 19.68], [-4.938, 5.825, 20.262], [1.872, 3.154, 20.192], [-1.527, 4.476, 20.365], [-3.549, 10.509, 20.979], [-2.236, 7.148, 21.125], [-0.812, 1.823, 21.102], [-5.527, 8.513, 21.695], [-3.409, 4.286, 22.406], [0.362, 4.659, 22.381], [-2.386, 9.387, 23.268], [-3.894, 6.875, 23.286], [0.895, 2.081, 23.281], [3.392, 3.57, 23.234], [-1.731, 2.55, 24.131], [-1.3, 6.375, 24.183], [-5.471, 8.459, 24.851]]}}], "notes_on_the_results": {"notes": ["in cells 1, 2, 3 and 4 the two interfaces together are rich in the semiconductor's anions, as the search could choose among a face's endings and add atoms; a real contact with fewer to draw on could have another barrier", "in all of its cells the two crystals have mixed, so the interface isn't abrupt: the barrier there is that of the mixed layer found, and not of the contact's own crystal and face, and the interface energy includes the heat of that reaction, as far as this thin cell and short search let it go", "the search could add or remove atoms at the chemical potentials given, as if from a reservoir, and the interface energy includes what that gained; had the two crystals been their only source, with pure elements left over, the same cells would give 0.49 J/m², or less if those elements reacted in turn"]}, "run_times": ["structure search with the learned potential PET-MAD, 4 runs (106 to 124 atoms): 413 to 519 s each on 16 vCPUs (AMD EPYC).", "r²SCAN relaxation in our DFT code, 4 runs (106 to 124 atoms): 130 to 229 s each on 16 vCPUs (AMD EPYC, Intel Xeon).", "r²SCAN single point in our DFT code (106 atoms): 583 s on 16 vCPUs (Intel Xeon).", "r²SCAN single point in our DFT code, 3 runs (109 to 124 atoms): 165 to 259 s each on 16 vCPUs (AMD EPYC, Intel Xeon)."]}